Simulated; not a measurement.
{"material": "amorphous C₅₁Si₃₁N₁₈ at 2.903 g/cm³", "nominal_atomic_percent": {"C": 51.0, "N": 18.0, "Si": 31.0}, "how_its_cells_were_made": "Learned potentials (NEPs) cooled 6 melts of about 100 atoms (starting temperature 4400 to 4800 K) at 9.6 to 39 K/ps, at the stated density. Of several coolings of each, the amorphous one of lowest energy was annealed by the learned potential PET-MAD. The amorphous ones were 6 from NEP89. VASP, in r²SCAN+rVV10 without spin, then relaxed each glass's atoms at 0 K. Springs hindered gas molecules from forming while it was hot. The density is an input. So fast a quench leaves far more dangling bonds than a real film has, and the composition may really crystallise or unmix.", "cell": "Number 6 of 6. One cell's values scatter about the glass's.", "atoms_in_the_cell": {"C": 51, "N": 18, "Si": 31}, "structure": {"method": "A learned potential's quench, last relaxed in r²SCAN+rVV10 by our DFT code.", "cubic_cell_side_angstrom": 9.975, "positions_angstrom": {"C": [[7.54, 0.1, 3.13], [8.64, 9.18, 3.56], [6.2, 5.77, 1.93], [9.17, 5.49, 0.25], [5.35, 4.09, 0.01], [0.65, 8.12, 2.79], [9.78, 7.97, 5.21], [7.39, 8.66, 5.4], [3.35, 3.77, 7.83], [9.28, 9.01, 0.12], [7.34, 8.29, 1.71], [4.88, 7.53, 8.48], [8.58, 3.62, 4.53], [5.68, 7.91, 9.54], [8.02, 2.98, 9.41], [6.57, 0.71, 3.96], [8.07, 6.32, 8.29], [4.96, 9.22, 5.13], [9.11, 9.93, 1.32], [8.47, 6.62, 9.75], [8.79, 1.7, 9.63], [9.34, 1.42, 0.91], [8.06, 8.03, 0.27], [6.89, 8.71, 9.33], [6.3, 9.82, 5.24], [5.88, 3.61, 4.85], [1.28, 3.83, 3.16], [0.06, 2.24, 1.9], [9.6, 4.0, 7.17], [9.74, 7.17, 6.43], [9.82, 9.41, 2.66], [0.2, 3.62, 2.09], [8.59, 7.2, 7.17], [1.94, 0.19, 1.02], [4.78, 7.85, 5.05], [8.81, 9.08, 5.02], [9.2, 4.74, 1.58], [5.65, 5.26, 6.7], [5.81, 7.02, 4.47], [1.73, 6.71, 4.63], [6.42, 4.26, 6.12], [8.02, 5.0, 4.22], [7.34, 9.23, 7.94], [7.59, 9.85, 1.7], [6.19, 4.71, 0.91], [7.42, 8.08, 6.82], [7.01, 7.68, 4.3], [0.64, 4.24, 6.28], [0.67, 7.63, 4.19], [7.94, 7.8, 3.08], [1.31, 7.51, 1.75]], "N": [[3.28, 4.5, 5.04], [2.53, 9.14, 6.16], [3.31, 5.2, 2.38], [4.88, 0.47, 1.45], [2.81, 6.42, 6.99], [1.95, 8.31, 8.78], [8.05, 1.59, 6.45], [3.61, 1.78, 5.7], [4.09, 2.62, 3.04], [0.24, 0.2, 7.39], [6.88, 2.58, 2.27], [2.78, 3.03, 0.52], [5.54, 1.82, 7.7], [3.95, 7.91, 1.82], [2.71, 0.18, 3.48], [2.8, 1.02, 8.32], [0.51, 1.48, 4.72], [2.9, 5.89, 9.84]], "Si": [[6.21, 5.26, 3.85], [2.9, 3.51, 2.17], [9.49, 0.67, 5.87], [3.13, 7.07, 8.62], [1.16, 5.97, 6.3], [2.86, 6.57, 1.49], [3.82, 4.95, 6.63], [3.81, 2.12, 7.39], [7.64, 3.67, 1.15], [6.62, 0.7, 6.93], [1.12, 8.65, 0.31], [2.47, 1.46, 9.92], [3.57, 4.29, 9.5], [6.29, 6.73, 7.56], [8.83, 4.58, 8.68], [2.32, 5.23, 3.81], [3.38, 0.22, 5.06], [0.39, 3.21, 4.66], [3.42, 9.58, 1.96], [1.87, 9.64, 7.64], [5.62, 7.47, 1.42], [8.1, 3.34, 6.3], [8.39, 5.95, 2.78], [3.04, 7.58, 5.62], [6.2, 2.51, 9.19], [7.22, 2.59, 3.96], [4.16, 3.07, 4.69], [5.42, 1.65, 2.57], [1.06, 0.85, 3.0], [8.95, 0.12, 8.59], [6.34, 0.39, 0.41]]}}, "density": {"method": "It's an input.", "g_per_cm3": 2.9}, "pressure": {"method": "The static pressure at that density, in r²SCAN+rVV10 by our DFT code.", "known_error": "It was within 1.5 GPa of VASP's in 19 films. It depends on the quench, and isn't a prediction of a deposited film's stress.", "gpa": 1.0}, "thermal_conductivity": {"method": "Calculated by the harmonic theory of Allen and Feldman, in r²SCAN+rVV10 without spin, by our plane-wave PAW DFT code. That relaxed the cell's atoms again at its volume, to 0.003 eV/Å, and found its force constants by perturbation theory, at 500 eV and the k-point (¼, ¼, ¼). They were interpolated to 4×4×4 wavevectors. The long-ranged forces of the Born charges are left out in this cell, and the levels there are smeared by 0.05 eV. A mode's diffusivity sums its couplings to the others by the heat flux, and we gave that sum's delta function a Gaussian's standard deviation of 2.1 meV, which is four spacings of the lower half of the modes. The modes have Bose–Einstein statistics, and the structure is frozen at every temperature. Anharmonicity, the long free paths of sound waves, any electrons' heat and a film's interfaces are left out.", "known_error": "It failed its check, and can read far too low. For 17 films of silicon nitride, silicon and carbon at room temperature, it gave a median 0.7 of the measured value, and 0.4 to 1.0 for eight in ten. It told them apart no better than one constant does. Hydrogenated silicon came out at a third of the measured value, and a bulk diamond-like carbon at under a tenth. Three carbon films read 0.8 to 1.5 at room temperature, and 0.4 to 0.9 at 100 K.", "cautions": ["Some of these results are doubtful; see the notes after them."], "at_300_k_w_per_m_k": 1.42, "along_x_y_and_z_at_300_k_w_per_m_k": [1.18, 1.51, 1.57], "by_temperature_w_per_m_k": {"100 K": 0.48, "150 K": 0.815, "200 K": 1.08, "250 K": 1.28, "300 K": 1.42, "400 K": 1.61, "500 K": 1.72, "600 K": 1.79}, "notes_on_the_results": {"cautions": ["In this cell, halving or doubling the Gaussian changes the value at 100 K by 23%.", "Its response to a field was very uneven, or off by over 10% by the program's estimate, so it was run again without the field."]}}, "run_times": ["r²SCAN+rVV10 relaxation, perturbation theory with a field and Allen–Feldman sums in our DFT code (100 atoms): 540 s on 16 vCPUs (AMD EPYC).", "r²SCAN+rVV10 relaxation, perturbation theory and Allen–Feldman sums in our DFT code (100 atoms): 413 s on 16 vCPUs (AMD EPYC)."]}